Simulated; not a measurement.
{"series": "CH2CHCH2* → CH2CHCH* + H* on CoSi(100)", "what_changes": "the layer that covers the face", "about": "These values are gathered from the members' own records, and the series may have further members that aren't given here. A pair of members is compared in the methods that have both. The methods disagree on it if two put it in opposite orders, each by more than any stated margin, and it's otherwise too close to tell if one is within that margin. Signs are counted likewise. A percentage is null where the mean size is within the margin. Agreement between methods doesn't show that they're right.", "quantities": [{"quantity": "the top above the reactants, in eV", "methods_and_checks": ["Plane-wave PAW DFT. rev-vdW-DF2 made the structures and vibrations, from starts that learned potentials proposed, and r²SCAN+rVV10, optB88-vdW and RPBE are single points on those structures. optB88-vdW is close kin to rev-vdW-DF2, so their agreement shows little. RPBE has no dispersion, so it binds large fragments too weakly, to the slab and to each other. A star marks what is adsorbed. Energies are electronic, with no zero-point energy unless they say so. PET-MAD ran with D3 dispersion. A covered cell keeps its whole layer, and no barrier to getting through that is counted. Against 15 barriers of small molecules on Ru, Rh, Ir and NiAl, derived from measurements (three are those of functionals that match molecular beams, one of them RPBE), the mean absolute error was 0.41 eV (46% of the mean size) in rev-vdW-DF2, 0.50 (55%) in r²SCAN+rVV10, 0.35 (39%) in optB88-vdW and 0.16 (18%) in RPBE. On average rev-vdW-DF2 put the 7 from the gas 0.56 eV (77%) too low, the 5 splittings on the surface 0.29 eV (31%) too low and the 3 recombinations 0.28 eV (22%) too high. In rev-vdW-DF2, 29 differences between them of over 0.2 eV (0.87 on average) were 58% off, and 86% had the right sign. So rev-vdW-DF2 missed our pass mark (0.2 eV and 25%, with differences under 50% off and 85% right in sign). RPBE met it. Trends between faces are barely tested. No measured case had a halogen, a precursor or a large ligand, or was on Mo or a silicide. That check is of clean faces. Among spectators only two values were checked, water's binding among O on Ru and CO's barrier to burning among O on Rh (with 0.44 of a layer, against the measured 0.5), and the mean absolute error was 0.18 eV (20% of the mean size) in rev-vdW-DF2, 0.33 (37%) in r²SCAN+rVV10, 0.18 (21%) in optB88-vdW and 0.27 (30%) in RPBE. These are too few for a pass."], "members": [{"member": "none", "rev-vdW-DF2": 1.27, "r²SCAN+rVV10": 1.38, "optB88-vdW": 1.29, "RPBE": 1.33}, {"member": "Si*, 16 in the cell, or 13.7 a nm²", "note": "Its own record lists doubts. ", "rev-vdW-DF2": 1.97, "r²SCAN+rVV10": 2.2, "optB88-vdW": 1.99, "RPBE": 2.06}], "agreement": {"margin": 0.05, "all methods but RPBE": {"on_each_member's_sign": {"agree": 2, "disagree": 0}, "on_each_pair's_order": {"agree": 1, "disagree": 0}}, "all methods": {"on_each_member's_sign": {"agree": 2, "disagree": 0}, "on_each_pair's_order": {"agree": 1, "disagree": 0}}, "r²SCAN+rVV10 against rev-vdW-DF2": {"on_each_member's_sign": {"agree": 2, "disagree": 0}, "on_each_pair's_order": {"agree": 1, "disagree": 0}, "mean_difference": 0.17, "mean_absolute_difference_as_percent_of_the_mean_size": 10.5, "mean_absolute_difference_in_changes_between_members_as_percent_of_their_mean_size": 17.1}, "optB88-vdW against rev-vdW-DF2": {"on_each_member's_sign": {"agree": 2, "disagree": 0}, "on_each_pair's_order": {"agree": 1, "disagree": 0}, "mean_difference": 0.02, "mean_absolute_difference_as_percent_of_the_mean_size": 1.2, "mean_absolute_difference_in_changes_between_members_as_percent_of_their_mean_size": 0.0}, "RPBE against rev-vdW-DF2": {"on_each_member's_sign": {"agree": 2, "disagree": 0}, "on_each_pair's_order": {"agree": 1, "disagree": 0}, "mean_difference": 0.075, "mean_absolute_difference_as_percent_of_the_mean_size": 4.6, "mean_absolute_difference_in_changes_between_members_as_percent_of_their_mean_size": 4.3}}}]}